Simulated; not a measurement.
{"material": "amorphous In₅₆Sn₂₀Mg₁₉Si₅ oxide", "nominal_atomic_percent": {"In": 22.13, "Mg": 7.51, "O": 60.47, "Si": 1.98, "Sn": 7.91}, "how_its_cells_were_made": "The learned potential PET-MAD-S 1.6 cooled 6 melts of about 100 atoms (starting temperature 3100 to 4300 K) at 68 to 94 K/ps, with its pressure corrected to DFT's, to 45% of their starting temperature, and then to 300 K in a few ps. VASP, in r²SCAN+rVV10 without spin, then relaxed each glass's atoms and volume at 0 K. Springs kept the hot anions from pairing. So fast a quench leaves more disorder than a real glass has, and the composition may really crystallise or unmix.", "cell": "Number 1 of 6. One cell's values scatter about the glass's.", "atoms_in_the_cell": {"In": 22, "Mg": 7, "O": 60, "Si": 2, "Sn": 8}, "structure": {"method": "A learned potential's quench, last relaxed in r²SCAN+rVV10 by our DFT code.", "cubic_cell_side_angstrom": 10.856, "positions_angstrom": {"In": [[9.61, 1.6, 6.07], [0.25, 7.05, 9.73], [1.78, 1.3, 6.78], [4.59, 8.78, 3.98], [4.54, 5.83, 9.71], [1.33, 3.81, 9.04], [7.46, 5.55, 0.86], [7.09, 8.01, 9.04], [7.32, 4.48, 5.56], [2.7, 8.74, 8.23], [3.48, 0.07, 2.06], [8.39, 0.55, 0.58], [5.12, 2.79, 0.78], [5.71, 10.85, 9.59], [2.21, 4.85, 1.41], [4.26, 3.24, 7.67], [6.72, 1.08, 3.71], [6.88, 8.86, 1.73], [10.02, 3.83, 0.62], [5.04, 5.67, 2.84], [3.49, 2.6, 3.96], [10.44, 4.75, 3.81]], "Mg": [[2.76, 1.57, 10.36], [10.28, 7.23, 2.09], [6.7, 1.78, 6.68], [7.77, 7.22, 4.16], [4.21, 10.86, 5.94], [0.51, 9.72, 0.29], [10.07, 9.6, 8.21]], "O": [[7.45, 2.54, 4.97], [6.95, 1.77, 10.57], [2.88, 7.21, 6.77], [10.51, 2.68, 9.65], [6.7, 8.93, 4.0], [7.82, 7.61, 6.15], [9.59, 1.99, 1.51], [3.42, 4.4, 3.09], [2.88, 10.46, 7.21], [3.04, 4.88, 8.45], [6.09, 5.96, 4.78], [4.79, 9.03, 1.84], [6.9, 6.89, 2.39], [4.35, 0.81, 0.24], [10.25, 8.09, 0.45], [5.09, 8.65, 6.06], [6.2, 4.23, 1.85], [5.58, 1.6, 8.25], [2.14, 1.57, 2.72], [8.35, 4.38, 10.2], [6.32, 6.88, 10.58], [1.1, 3.55, 6.83], [5.44, 3.93, 9.77], [5.65, 6.63, 8.05], [3.67, 1.99, 5.9], [5.02, 1.79, 2.73], [4.43, 9.14, 9.6], [1.29, 6.57, 2.41], [9.62, 10.84, 9.89], [6.36, 3.86, 7.25], [9.34, 5.41, 2.0], [3.95, 6.27, 1.03], [7.08, 9.81, 7.96], [10.12, 2.78, 4.39], [3.05, 3.37, 0.24], [7.51, 10.79, 2.29], [2.61, 2.16, 8.56], [2.69, 7.16, 9.79], [0.83, 9.0, 9.15], [10.85, 0.73, 7.86], [3.54, 6.99, 3.94], [0.61, 3.7, 2.29], [10.61, 10.54, 2.66], [6.08, 0.33, 5.58], [1.09, 0.68, 10.48], [8.37, 2.15, 7.68], [9.16, 7.64, 8.59], [7.17, 9.64, 10.67], [1.47, 8.58, 4.19], [9.13, 5.5, 5.35], [1.15, 5.91, 4.84], [10.53, 8.78, 6.41], [9.57, 7.95, 3.75], [0.33, 6.08, 7.7], [0.51, 0.62, 5.14], [3.75, 10.59, 4.08], [8.77, 10.6, 5.34], [0.67, 5.12, 10.59], [2.27, 9.45, 1.13], [3.89, 4.81, 6.0]], "Si": [[1.87, 7.08, 3.85], [10.76, 1.09, 9.47]], "Sn": [[0.16, 1.63, 2.96], [4.79, 6.64, 6.29], [3.61, 8.22, 0.39], [9.67, 7.02, 6.7], [10.56, 9.59, 4.5], [1.99, 5.37, 6.64], [7.1, 9.49, 5.96], [7.2, 3.13, 9.06]]}}, "density": {"method": "The volume that VASP's r²SCAN+rVV10 gave after the learned potential's quench.", "known_error": "It was 4% from the measured density (root mean square) in 45 oxide glasses and dense films.", "g_per_cm3": 6.05}, "thermal_conductivity": {"method": "Calculated by the harmonic theory of Allen and Feldman, in r²SCAN+rVV10 without spin, by our plane-wave PAW DFT code. That relaxed the cell's atoms again at its volume, to 0.003 eV/Å, and found its force constants by perturbation theory, at 500 eV and Γ. They were interpolated to 4×4×4 wavevectors, with the long-ranged forces of the Born charges. A mode's diffusivity sums its couplings to the others by the heat flux, and we gave that sum's delta function a Gaussian's standard deviation of 1.1 meV, which is four spacings of the lower half of the modes. The modes have Bose–Einstein statistics, and the structure is frozen at every temperature. Anharmonicity, the long free paths of sound waves, any electrons' heat and a film's interfaces are left out.", "known_error": "It usually reads low, and it failed its check on films. For about 55 bulk oxide glasses at room temperature, it gave a median 0.8 of the measured value, and 0.65 to 1.1 for eight in ten. About a quarter of those were measured as diffusivities, which we multiplied by our own heat capacities. For 19 oxide and nitride films the median was 0.8 too, but that range was 0.5 to 1.6, and it predicted the changes between one laboratory's films no better than assuming none. In–Zn and In–Ga–Zn oxides read 0.45 to 0.75, and no oxide of Hf or Zr could be checked. Other temperatures are nearly unchecked, and the cold values can be much lower still, as Si₃N₄'s was at 100 K.", "at_300_k_w_per_m_k": 0.723, "along_x_y_and_z_at_300_k_w_per_m_k": [0.678, 0.765, 0.725], "by_temperature_w_per_m_k": {"100 K": 0.395, "150 K": 0.525, "200 K": 0.616, "250 K": 0.679, "300 K": 0.723, "400 K": 0.776, "500 K": 0.805, "600 K": 0.822}}, "dielectric_response": {"method": "Perturbation theory in r²SCAN+rVV10 by our DFT code, on a shifted 2×2×2 mesh, with the ions' part from the harmonic modes at Γ. One soft mode can dominate that part in a cell.", "known_error": "These weren't themselves checked against measurements. In 356 oxide cells both constants were a median 2% above those of a method in VASP, whose static constant erred by about 25% against measured oxides. That one was 1.6 to 1.8 times too high for five of nine films with much La or Zr, and only 0.4 to 0.6 of the four highest measured constants, those of Nb₂O₅, SrTa₂O₆, LaLuO₃ and a bismuth borate.", "electronic_dielectric_constant": 4.11, "static_dielectric_constant": 14.6, "mean_born_charges_e": {"In": 3.25, "Mg": 2.01, "O": -2.06, "Si": 3.27, "Sn": 3.93}}, "run_times": ["r²SCAN+rVV10 relaxation, perturbation theory with a field and Allen–Feldman sums in our DFT code (99 atoms): 594 s on 16 vCPUs (AMD EPYC)."]}